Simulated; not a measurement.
{"formula": "ScHf3Co4", "space_group": "Pmmm", "property": "magnetic ground state among collinear orders", "method": {"name": "r²SCAN", "program": "dft", "known_error": "On metals of V to Ni other than oxides and halides in our tests, it told rightly whether a magnet has a net moment or is an antiferromagnet in 82 of 96, made strong magnets' net moments 14% too large on average, and gave moments to 13 of 22 that have no magnetic order. Its competing phases and elements may have used any of our builds. Put on one zero, their energies agreed within 0.13 meV per atom in nine of ten, but about one magnetic run in fifty ended in another state."}, "notes": ["The moments are spins alone, and a site's is that within a sphere whose radius is about 0.4 of its atom's shortest bond.", "A label such as Hf1 counts that element's sites, in the structure's order.", "The values with spin–orbit coupling rest on a further run, with no atom moved and the spins started along c. All the others leave it out.", "The polarisation is averaged over about 0.1 eV.", "Moments that are too large can reverse the polarisation's sign, as they do in iron.", "In our tests r²SCAN made most magnetic metals' net moments too large, a few by over half. A weak moment can be several times too large, and even a large one may not be real."], "caution": "Some of these results are doubtful; see the notes after them.", "structure": {"cell": {"a": 3.158, "b": 4.473, "c": 8.955}, "sites": [["Sc", "1a", 0, 0, 0], ["Hf", "1c", 0, 0, 0.5], ["Hf", "2r", 0, 0.5, 0.2468], ["Co", "1f", 0.5, 0.5, 0], ["Co", "1h", 0.5, 0.5, 0.5], ["Co", "2s", 0.5, 0, 0.2562]], "relaxed_in": "r²SCAN", "starting_structure": "a calculated one from the Alexandria database"}, "values": {"magnetic_order": "ferromagnetic", "kind_of_order_is_decided_in_this_method": true, "net_moment_μB_per_formula_unit": 3.11, "magnetisation_T": 0.29, "site_moments_μB": {"Sc": -0.25, "Hf1": -0.22, "Hf2": -0.21, "Co1": 1.33, "Co2": 1.37, "Co3": 1.33}, "spin_polarisation_at_fermi_level_percent": 67, "with_spin_orbit": {"sizes_of_spin_moments_μB": {"Sc": 0.25, "Hf": 0.21, "Co": 1.34}, "net_spin_moment_μB_per_formula_unit": 3.15}, "without_it_on_the_same_k_points": {"sizes_of_spin_moments_μB": {"Sc": 0.25, "Hf": 0.21, "Co": 1.34}, "net_spin_moment_μB_per_formula_unit": 3.11}, "list_of_orders": [{"order": "parallel spins", "energy_meV_per_magnetic_atom": 0}, {"order": "spins opposed in all of the Co2–Co3 pairs at 3.13 Å, none of the Co1–Co1 pairs at 3.16 Å and all of the Co1–Co2 pairs at 4.48 Å", "energy_meV_per_magnetic_atom": 78}, {"order": "spins opposed in none of the Co2–Co3 pairs at 3.13 Å, all of the Co1–Co1 pairs at 3.16 Å and none of the Co1–Co2 pairs at 4.48 Å", "energy_meV_per_magnetic_atom": 93}]}, "ground_state": {"method": "r²SCAN", "program": "dft", "energy_above_hull_meV_per_atom": 0}, "notes_on_the_results": {"notes": ["By their coarse meshes of k-points, the list's energies can be several meV off.", "This is the lowest state found from 22 collinear starts. The list's distances and energies, per Co, are from rougher runs with fewer k-points, on the structure relaxed from parallel spins. With the two compared states relaxed and with the full k-points, the best other state lies 81 meV per Co higher. The list leaves out further states, from +94 up."]}}